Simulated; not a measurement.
{"formula": "YCuGe2", "space_group": "P2_1/m", "property": "orbital make-up of the electronic states", "method": {"name": "r²SCAN, with Löwdin's projections of the states", "program": "our DFT code", "known_error": "In our tests on 61 crystals, our DFT code and VASP agreed within 0.05 eV on a centre and 1 point on a share nine times in ten, but another choice of orbitals often changes a share by 10 to 60% of itself, and typically moves a centre by 0.1 eV, or by 0.3 for an early metal's d and 0.7 for a metal's p."}, "notes": ["Our DFT code projects the states on free atoms' orbitals, made orthogonal by Löwdin's method, and our own script averages over energy, so counts and shares are approximate.", "A shell's centre is the mean energy of the middle 80% of its filled states, over all its element's atoms, and its marks are the means around their 10% and 90% points. Its count includes its share of the bonds, so a formally empty shell has one too.", "Energies are from the Fermi level, and states are counted down to −12 eV, or −17 for Y 4d, Ge 4s and Ge 4p. A shell may have gaps between its marks, so its centre is a mean and needn't be a level. Weight in a distant band can pull a mark far out, and the centre too.", "Densities of states are of both spins, and are converged to about 5%, except beside narrow peaks and in dips. Those at the Fermi level are averaged over about 0.1 eV, so beside a steep edge they take in its tail.", "The rest of the states lies in shells that aren't named, such as most elements' outer s, or in no orbital, as between the atoms. Most metals' empty p shells aren't projected on, so their neighbours' counts and shares take in part of that weight.", "The d shell of Y is wide enough to take in part of the neighbours' states, so its weight in the filled states and at the Fermi level can be too high."], "caution": "The crystal's structure or ground state is in some doubt; see the notes after the results.", "structure": {"cell": {"a": 4.226, "b": 4.132, "c": 8.704, "beta": 103.28}, "sites": [["Y", "2e", 0.1199, 0.25, 0.2187], ["Cu", "2e", 0.8079, 0.25, 0.4969], ["Ge", "2e", 0.3744, 0.25, 0.6456], ["Ge", "2e", 0.3719, 0.25, 0.9324]], "relaxed_in": "r²SCAN", "starting_structure": "a calculated one from the Alexandria database"}, "values": {"filled_shells": {"Y 4d": {"electrons_per_atom": 2.2, "centre_eV": -3.17, "lower_mark_eV": -8.9, "upper_mark_eV": -0.7}, "Cu 3d": {"electrons_per_atom": 9.7, "centre_eV": -3.88, "lower_mark_eV": -4.9, "upper_mark_eV": -2.7}, "Ge 4s": {"electrons_per_atom": 1.4, "centre_eV": -9.54, "lower_mark_eV": -12.0, "upper_mark_eV": -4.0}, "Ge 4p": {"electrons_per_atom": 3.0, "centre_eV": -3.92, "lower_mark_eV": -7.9, "upper_mark_eV": -1.3}}, "states_at_the_fermi_level_per_eV_per_atom": 0.13, "mean_states_per_eV_per_atom_in_ranges_from_the_fermi_level": {"−1.5 to 0 eV": 0.28, "−0.3 to 0 eV": 0.14, "0 to 0.3 eV": 0.16, "0 to 1.5 eV": 0.42}, "shares_at_the_fermi_level_percent": {"Ge 4p": 44, "Y 4d": 31, "Ge 4s": 10, "Cu 3d": 7, "the rest": 8}, "states_at_the_fermi_level_per_eV_per_atom_of_its_element": {"Y 4d": 0.17, "Cu 3d": 0.035, "Ge 4s": 0.026, "Ge 4p": 0.12}}, "ground_state": {"method": "r²SCAN", "program": "our DFT code", "energy_above_hull_meV_per_atom": 64, "magnetic_order": "none"}, "notes_on_the_results": {"notes": ["Within 1.5 eV of the Fermi level the density of states, per eV and atom and averaged over about 0.1 eV, is highest (0.62) at +1.15 eV. Within 1.5 eV of the Fermi level it is lowest (0.12) at +0.05 eV.", "The remaining notes are on the crystal's structure and ground state.", "Another structure of this formula, one built by analogy in space group Cmcm, lies 15 meV per atom below the crystal."]}, "run_times": {"this_property": ["Our DFT code, r²SCAN single point with density of states (8 atoms, 405 k-points, 2,048-point k-mesh for the density of states): 22 s on 16 vCPUs (AMD EPYC)."]}}